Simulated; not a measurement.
{"property": "migration barrier, by several methods", "host": "SiO2", "host_structure": "α-quartz", "defect": "interstitial Na", "charge": 1, "unpaired_electrons": 0, "definition": "The highest point of the lowest path that was found on which the guest can travel without end in at least one direction, counted from the defect's lowest form (a form is a relaxed local minimum), at a fixed charge and spin. As for diffusion in equilibrium, the path needn't pass through that form, though a guest that starts there has to get out of it first. The guest may take a host atom's site while that atom stays beside it (within 3.3 Å for the lowest form, unless the path has a lower one, and about 4.7 Å on the way, or 0.3 Å more in the larger cell). It leaves out the energy to form the defect, and any trapping at others. That path is r²SCAN's, for travel along [0 0 1]. Only this charge was tried. It needn't be the stable one at a given Fermi level.", "in_every_method": "The structures are r²SCAN's, in fixed supercells on the host's r²SCAN lattice, and the other methods' values are at those. A method shares the doubts of those that it builds on. There is no zero-point, thermal or spin–orbit term, and the two functionals have no added dispersion term. The values are for supercells with no spin polarisation, and a state with opposite moments on two parts of the defect can be lower. A charged cell has a uniform background, and no correction, which would nearly cancel in a barrier.", "check_against_measurements": "The only measured barriers of interstitials in oxides were of H, Li and He in TiO₂, SnO₂ and In₂O₃. The methods agreed far better with each other than with those. The search can miss a lower form or path, which no later method would mend, and a measured barrier can include trapping or be along a harder direction.", "methods": [{"method": "r²SCAN", "program": "dft", "how": "Plane-wave PAW DFT, on the host's r²SCAN lattice, with the supercell fixed and all atoms free. Forms were relaxed from many starts and joined by climbing-image elastic bands, in r²SCAN at 420 eV, in 72 sites with one mean-value k-point. The search then went on from its low forms and hops in 243 sites with the Γ point. In all it took 74 relaxations and 26 bands in r²SCAN. r²SCAN's barrier is from single points on the deciding structures, at 520 eV with one mean-value k-point. Those runs were made earlier, and aren't among the times below.", "known_error": "It missed 5 measured barriers in oxides by 0.42 eV on average (at worst 1.16 too low).", "barrier_eV": 0.12}, {"method": "HSE06", "program": "dft", "how": "r²SCAN's value, plus the change from r²SCAN to HSE06 in self-consistent single points, in 72 sites at 520 eV with one mean-value k-point.", "known_error": "It missed 5 measured barriers in oxides by 0.44 eV on average (at worst 1.17 too low).", "barrier_eV": 0.11}, {"method": "RPA+ on r²SCAN's orbitals", "program": "dft", "how": "r²SCAN's value, plus the change from r²SCAN to exact exchange with random-phase correlation and a local short-range correction, evaluated once on r²SCAN's orbitals. That is for the whole cell of 72 sites at 500 eV, without the cores' correlation, at the one k-point (½, ½, 0).", "known_error": "It missed 5 measured barriers in oxides by 0.47 eV on average (at worst 1.16 too low). Another k-point moved its change by up to 0.24 eV in a test with a small gap, and by 0.03 or less in four others.", "barrier_eV": 0.12, "each_run_with_its_scf": ["6.8 minutes on 32 vCPUs, with 14 GiB", "7.1 minutes on 32 vCPUs, with 14 GiB"]}, {"method": "RPA+ on HSE06's orbitals", "program": "dft", "how": "HSE06's value, plus the change from HSE06 to exact exchange with random-phase correlation and a local short-range correction, evaluated once on HSE06's orbitals. That is for the whole cell of 72 sites at 500 eV, without the cores' correlation, at the one k-point (½, ½, 0).", "known_error": "It missed 5 measured barriers in oxides by 0.47 eV on average (at worst 1.16 too low). Other k-points moved its change by up to 0.05 eV in five hops in Si and Ge.", "barrier_eV": 0.12, "each_run_with_its_scf": ["8.5 minutes on 32 vCPUs, with 17 GiB", "7.3 minutes on 32 vCPUs, with 18 GiB"]}, {"method": "CCSD(T) embedded in RPA+", "program": "dft", "how": "The value in RPA+ on HSE06's orbitals, plus the change when coupled cluster with singles, doubles and perturbative triples replaces it for 56 electrons on and around 1 Na, 6 O and 1 Si, in the same cell and at the same k-point. It keeps about 8 to 11 virtual natural orbitals for each occupied one, with an MP2 correction for more. The rest of the crystal stays in RPA+.", "known_error": "It missed 5 measured barriers in oxides by 0.46 eV on average (at worst 1.13 too low). A larger region or more virtual orbitals moved it by up to 0.03 eV in five simple closed-shell hops.", "barrier_eV": 0.12, "each_run_with_its_scf_and_rpa": ["26.7 minutes on 32 vCPUs, with 33 GiB", "24.4 minutes on 32 vCPUs, with 32 GiB"]}], "warnings_in_those_runs": {"correlation_precision": "With these settings, the correlated method runs partly below double precision."}, "structures": {"about": "r²SCAN's places in the smaller cell, in Å, of the atoms near the change, at the minimum and then at the saddle, where like atoms are paired by nearness. The saddle needn't lie beside the minimum, so the arrows needn't show a single hop, and an atom's periodic image may be nearer to the guest than the place that is shown. A star marks CCSD(T)'s region.", "unit_cell_ang": [[4.921, 0.0, 0.0], [-2.46, 4.262, 0.0], [0.0, 0.0, 5.416]], "supercell_ang": [[9.842, 0.0, 0.0], [-4.921, 8.523, 0.0], [0.0, 0.0, 10.833]], "atoms": ["Na* 0.00 0.00 0.00 → -0.16 0.07 -0.90", "O* 0.07 2.17 0.26 → 0.14 2.00 0.19", "O* 0.07 -2.17 -0.26 → -0.07 -2.02 -0.28", "O* -1.76 -0.76 -1.45 → -2.03 -0.89 -1.52", "O* 1.14 1.15 -1.86 → 1.34 1.30 -2.00", "O* -1.76 0.76 1.45 → -1.71 0.62 1.42", "O* 1.14 -1.15 1.85 → 1.07 -1.11 1.89", "Si* -1.41 -2.27 -0.94 → -1.55 -2.32 -0.90", "Si 1.16 2.49 -0.92 → 1.24 2.52 -0.90", "Si -1.41 2.27 0.94 → -1.33 2.11 0.90", "O 1.03 -1.07 -3.25 → 1.08 -0.99 -3.22", "Si 1.16 -2.49 0.91 → 1.05 -2.37 0.88", "Si 2.04 0.02 -2.62 → 2.18 0.08 -2.70", "Si -2.70 -0.08 -2.61 → -2.88 -0.10 -2.68", "O -1.76 0.56 -3.75 → -1.80 0.55 -3.69"]}, "run_times": ["r²SCAN single point, in the DFT code, 2 runs (73 atoms): 9 s each on 16 vCPUs (AMD EPYC).", "HSE06 single point, in the DFT code, 2 runs (73 atoms): 21 to 22 s each on 16 vCPUs (AMD EPYC).", "RPA+ single point on r²SCAN's orbitals, in the DFT code, 2 runs (73 atoms): 412 to 429 s each on 32 vCPUs (AMD EPYC).", "RPA+ single point on HSE06's orbitals, in the DFT code, 2 runs (73 atoms): 439 to 513 s each on 32 vCPUs (AMD EPYC).", "CCSD(T) within RPA+ single point on HSE06's orbitals, in the DFT code, 2 runs (73 atoms): 1,465 to 1,605 s each on 32 vCPUs (AMD EPYC)."]}